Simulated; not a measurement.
{"formula": "FeCo2Ni9", "space_group": "P4/mmm", "property": "magnetic ground state among collinear orders", "method": {"name": "r²SCAN", "program": "dft", "known_error": "On metals of V to Ni other than oxides and halides in our tests, it told rightly whether a magnet has a net moment or is an antiferromagnet in 82 of 96, made strong magnets' net moments 14% too large on average, and gave moments to 13 of 22 that have no magnetic order. Its competing phases and elements may have used any of our builds. Put on one zero, their energies agreed within 0.13 meV per atom in nine of ten, but about one magnetic run in fifty ended in another state."}, "notes": ["The moments are spins alone, and a site's is that within a sphere whose radius is about 0.4 of its atom's shortest bond.", "A label such as Ni1 counts that element's sites, in the structure's order.", "Moments that are too large can reverse the polarisation's sign, as they do in iron.", "r²SCAN puts the magnetic metals Cr, Fe and Co too low in energy beside many of their compounds, so one that has been made can seem unstable, most of all where that element is among its competing phases.", "In our tests r²SCAN made most magnetic metals' net moments too large, a few by over half. A weak moment can be several times too large, and even a large one may not be real."], "caution": "Some of these results are doubtful; see the notes after them.", "structure": {"cell": {"a": 3.478, "c": 10.621}, "sites": [["Fe", "1a", 0, 0, 0], ["Co", "2g", 0, 0, 0.3337], ["Ni", "1c", 0.5, 0.5, 0], ["Ni", "2e", 0, 0.5, 0.5], ["Ni", "2h", 0.5, 0.5, 0.3336], ["Ni", "4i", 0, 0.5, 0.1669]], "relaxed_in": "r²SCAN", "starting_structure": "a calculated one from the Alexandria database"}, "values": {"magnetic_order": "ferromagnetic", "kind_of_order_is_decided_in_this_method": true, "net_moment_μB_per_formula_unit": 13.66, "magnetisation_T": 1.24, "site_moments_μB": {"Fe": 3.16, "Co": 2.05, "Ni1": 0.83, "Ni2": 0.79, "Ni3": 0.87, "Ni4": 0.79}, "spin_polarisation_at_fermi_level_percent": -69, "list_of_orders": [{"order": "parallel spins", "energy_meV_per_magnetic_atom": 0}, {"order": "spins opposed in none of the Fe–Fe pairs at 3.48 Å, all of the Co–Co pairs at 3.53 Å and none of the Co–Fe pairs at 3.54 Å", "energy_meV_per_magnetic_atom": 27}, {"order": "spins opposed in 1/4 of the Fe–Fe pairs at 3.48 Å, none of the Co–Co pairs at 3.53 Å and none of the Co–Fe pairs at 3.54 Å", "energy_meV_per_magnetic_atom": 45}, {"order": "Co opposed to Fe (spins opposed in none of the Fe–Fe pairs at 3.48 Å, none of the Co–Co pairs at 3.53 Å and all of the Co–Fe pairs at 3.54 Å)", "energy_meV_per_magnetic_atom": 63}, {"order": "spins opposed in all of the Fe–Fe pairs at 3.48 Å, none of the Co–Co pairs at 3.53 Å and none of the Co–Fe pairs at 3.54 Å", "energy_meV_per_magnetic_atom": 81}]}, "ground_state": {"method": "r²SCAN", "program": "dft", "energy_above_hull_meV_per_atom": 23}, "notes_on_the_results": {"notes": ["By their coarse meshes of k-points, the list's energies can be several meV off.", "The polarisation is averaged over about 0.1 eV, and is negative since it favours the minority spin.", "This is the lowest state found from 15 collinear starts. The list's distances and energies, per Fe or Co or Ni atom, are from rougher runs with fewer k-points, on the structure relaxed from parallel spins. With the two compared states relaxed and with the full k-points, the best other state lies 26 meV per Fe or Co or Ni atom higher. The list leaves out further states, from +76 up."]}}